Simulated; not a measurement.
{"material": "amorphous Ca₂Y₂O₅ on 4H-SiC", "family": "amorphous insulators on GaN and silicon carbide", "design": {"channel": "4H-SiC", "host": "Y", "guest": "Ca", "share": 0.5, "nitrogen": 0}, "what": "band alignment of amorphous Ca₂Y₂O₅ on 4H-SiC(0001)", "method": "The line-up is the mean of 10 stacks in r²SCAN, and the insulator's edges are the median of 6 vibrating cells in dielectric-dependent PBE0. All were quenched with the learned potential PET-MAD. The channel's edges are HSE06's, with spin–orbit coupling. The code is our DFT code, but for the channel's lattice and spin–orbit shift and the permittivity, which are VASP's. The interfaces are abrupt, with no interlayer. A stack has a gap if r²SCAN gives it over 0.3 eV at its one k-point. The others are averaged in, and the barriers are unsound if they are the majority. The optical permittivity is from r²SCAN in VASP.", "check_against_measurements": {"summary": "Barriers for holes were compared with 18 photoemission values from three groups, mostly of simple oxides on GaN. A change of insulator within one group's values was 0.63 eV off, against 1.03 eV for predicting no change, but among the metal oxides alone it was hardly better than predicting no change. Barriers for electrons failed the same check (1.6 eV off, no better than no change), and oxynitrides, the interface's own dipole and the other properties are unchecked.", "properties": {"barrier for holes": {"bar": "missed, with an error in a change of 0.63 eV, where 0.5 was allowed and predicting no change gives 1.03", "least_change_taken_as_resolved": "0.65 eV"}}, "failed": {"barrier for electrons": "an error in a change of 1.63 eV, against a bar of 0.50 and 1.60 for predicting no change"}}, "known_limit": "Against 12 measured cases on GaN and SiC, ten of this method's conduction edges were within about 0.8 eV, as often high as low. MgO's was about 3 eV too low, and that of an oxide of Al and Ti 1.5 eV too high. So a change in the barrier for electrons between insulators was no better than predicting none.", "caveats": ["By our own rule, a cell is partly crystallised if its cations' strongest Bragg peak is over half a perfect crystal's. Glassy ones have 0.15 to 0.4 of it, and some lie between.", "The hybrid's gaps of these glasses can miss those of real films by about 2 eV either way. Silica's is 9.9 eV against a measured 8.9 (Afanas'ev and Stesmans, 2000), and MgO's barriers on GaN are 2.3 eV for holes and 0.1 for electrons, against a measured 1.2 and 2.8 (Supardan and colleagues, 2019)."], "percent_of_stacks_with_a_gap": 100.0, "channel_gap_ev": 3.137, "values": {"electron_barrier_ev": -0.136, "hole_barrier_ev": 2.328, "insulator_gap_ev": 5.329, "density_g_cm3": 3.921, "optical_permittivity": 3.492}, "standard_errors_of_sampling": {"electron_barrier_ev": 0.18, "hole_barrier_ev": 0.163, "insulator_gap_ev": 0.09, "density_g_cm3": 0.051, "optical_permittivity": 0.03}, "partly_crystallised_but_counted_with_the_rest": {"stacks": "1 of 10", "cells_of_the_glass": "0 of 6"}, "definitions": "The barrier for holes is the channel's valence edge less the insulator's, and that for electrons is the insulator's conduction edge less the channel's. By our own rule, the glass's valence edge passes over one filled level for every 20 anions, which in oxides usually puts it 0.2 to 0.7 eV under the highest, and with nitrogen can put it further. Its conduction edge passes over up to as many empty levels that are spread over fewer than ten atoms.", "run_times": ["r²SCAN and HSE06 on the channel's crystal in our DFT code (8 atoms): 8 s on 16 vCPUs (Intel Xeon).", "melt, quench and vibrations of the glass with PET-MAD, 6 runs (108 atoms): 1,524 to 2,472 s each on 4 vCPUs (AMD EPYC).", "r²SCAN relaxation of the glass in our DFT code, 6 runs (108 atoms): 68 to 1,044 s each on 16 vCPUs (AMD EPYC, Intel Xeon).", "levels of the glass in our DFT code, once with HSE06 and twice with dielectric-dependent PBE0, 6 runs (108 atoms): 237 to 652 s each on 16 vCPUs (AMD EPYC, Intel Xeon).", "melt and quench of the insulator on the channel with PET-MAD, 10 runs (279 atoms): 643 to 1,444 s each on 16 vCPUs (AMD EPYC, Intel Xeon).", "r²SCAN relaxation of the stack in our DFT code, 10 runs (375 atoms): 232 to 498 s each on 16 vCPUs (AMD EPYC, Intel Xeon)."]}